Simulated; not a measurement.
{"material": "amorphous C₅₂H₄₈ at 1.693 g/cm³", "nominal_atomic_percent": {"C": 52.0, "H": 48.0}, "how_its_cells_were_made": "Learned potentials (NEPs) cooled 6 melts of about 150 atoms (starting temperature 3900 to 4000 K) at 8.8 to 35 K/ps, at the stated density. Of several coolings of each, the amorphous one of lowest energy was annealed by the learned potential PET-MAD. The amorphous ones were 6 from NEP89. VASP, in r²SCAN+rVV10 without spin, then relaxed each glass's atoms at 0 K. Springs hindered gas molecules from forming while it was hot. The density is an input. So fast a quench leaves far more dangling bonds than a real film has, and the composition may really crystallise or unmix.", "remarks": ["Some of these results are doubtful; see the notes after them."], "cell": "Number 2 of 6. One cell's values scatter about the glass's.", "atoms_in_the_cell": {"C": 78, "H": 72}, "structure": {"method": "A learned potential's quench, last relaxed in r²SCAN+rVV10 by our DFT code.", "cubic_cell_side_angstrom": 9.967, "positions_angstrom": {"C": [[6.65, 3.07, 0.96], [8.37, 8.04, 2.93], [9.37, 6.51, 6.0], [4.44, 2.84, 9.8], [2.87, 8.64, 2.74], [7.27, 8.77, 2.65], [3.91, 2.58, 1.18], [6.09, 4.4, 8.95], [7.13, 6.01, 7.0], [3.45, 5.68, 3.78], [7.87, 9.05, 8.04], [9.9, 2.81, 7.27], [9.58, 1.4, 1.38], [8.58, 6.67, 2.43], [9.89, 2.61, 1.92], [5.63, 9.33, 8.56], [5.24, 5.53, 5.51], [7.85, 5.12, 0.53], [0.53, 0.31, 1.04], [1.67, 9.48, 6.74], [6.75, 8.66, 8.88], [4.0, 4.01, 7.79], [8.43, 6.31, 1.13], [1.65, 6.52, 8.62], [6.18, 5.35, 4.33], [7.93, 6.21, 5.89], [8.42, 7.43, 0.16], [6.97, 7.91, 0.16], [3.83, 0.81, 6.35], [3.86, 7.61, 9.56], [9.59, 7.98, 6.4], [3.08, 9.66, 6.74], [7.22, 5.22, 9.24], [0.23, 6.05, 8.96], [6.04, 0.47, 7.63], [3.56, 4.07, 1.69], [1.42, 2.45, 7.25], [5.6, 5.3, 2.9], [2.31, 7.45, 9.64], [8.91, 6.94, 8.73], [3.59, 3.04, 8.7], [7.55, 5.91, 4.58], [8.47, 0.76, 6.38], [4.23, 8.84, 8.73], [6.6, 9.51, 3.77], [1.2, 6.78, 4.24], [9.13, 8.22, 7.89], [9.39, 2.24, 4.75], [2.25, 2.26, 8.51], [1.04, 8.45, 6.08], [1.32, 2.99, 2.38], [2.02, 4.16, 1.64], [2.83, 8.65, 4.26], [8.96, 3.67, 1.95], [5.75, 3.4, 9.87], [9.3, 2.59, 8.63], [5.19, 0.96, 6.53], [3.76, 5.39, 5.24], [8.66, 5.97, 3.72], [1.53, 5.41, 2.27], [7.66, 3.08, 6.22], [0.25, 1.03, 4.34], [6.26, 2.19, 2.09], [7.79, 3.87, 1.18], [5.78, 5.49, 6.78], [8.89, 2.21, 6.19], [2.09, 2.56, 6.02], [7.51, 0.18, 7.34], [3.25, 1.96, 5.65], [3.86, 8.51, 7.24], [7.72, 6.09, 8.27], [6.6, 8.85, 1.33], [2.04, 5.95, 3.37], [1.67, 7.89, 4.89], [5.22, 4.7, 7.87], [4.82, 1.69, 2.01], [4.22, 4.6, 2.98], [9.91, 6.08, 4.64]], "H": [[8.5, 2.28, 4.11], [8.24, 2.83, 8.67], [3.44, 4.37, 5.43], [9.97, 8.74, 8.38], [6.32, 4.76, 2.31], [1.62, 2.39, 9.38], [4.8, 0.72, 1.51], [1.95, 2.11, 2.35], [3.89, 4.75, 0.89], [3.8, 8.34, 4.66], [2.08, 7.04, 0.66], [1.85, 8.44, 9.61], [6.95, 1.36, 2.18], [3.58, 9.66, 9.06], [2.71, 9.69, 4.55], [0.59, 5.82, 1.92], [1.04, 1.25, 3.64], [6.05, 1.35, 8.32], [8.84, 8.24, 3.88], [9.45, 4.6, 2.18], [8.11, 0.47, 5.39], [9.41, 1.54, 8.91], [9.08, 8.23, 0.49], [0.07, 5.11, 8.44], [6.99, 2.76, 5.42], [4.24, 7.7, 0.61], [9.78, 3.19, 9.4], [2.98, 2.04, 1.07], [5.52, 9.57, 3.59], [7.95, 4.1, 6.0], [9.86, 3.89, 7.02], [6.31, 7.04, 0.24], [1.28, 3.29, 3.42], [4.77, 8.33, 6.67], [3.78, 2.31, 4.77], [6.41, 2.76, 3.02], [8.55, 1.26, 1.06], [3.45, 7.82, 2.33], [3.28, 7.6, 7.2], [1.74, 4.13, 0.58], [3.3, 4.26, 7.03], [9.6, 0.26, 3.88], [6.4, 4.27, 4.46], [2.56, 1.2, 8.54], [1.87, 8.55, 2.33], [1.09, 0.29, 7.28], [4.42, 1.53, 3.01], [3.2, 6.04, 5.91], [0.46, 0.06, 9.94], [3.31, 9.56, 2.36], [0.74, 0.59, 5.19], [1.66, 6.94, 7.62], [0.23, 5.02, 4.78], [2.25, 5.61, 8.57], [1.58, 0.53, 1.25], [8.91, 8.53, 5.76], [6.94, 0.57, 3.93], [0.26, 9.36, 1.59], [7.11, 3.07, 7.15], [1.65, 3.23, 5.29], [5.48, 6.29, 2.44], [6.78, 9.87, 0.97], [6.73, 8.97, 4.71], [4.31, 6.72, 9.13], [5.65, 1.72, 5.91], [0.24, 5.76, 0.04], [9.84, 5.88, 6.75], [4.35, 3.74, 3.65], [9.88, 3.19, 4.56], [5.52, 8.8, 1.46], [3.95, 6.62, 3.57], [9.38, 0.22, 6.52]]}}, "density": {"method": "It's an input.", "g_per_cm3": 1.69}, "pressure": {"method": "The static pressure at that density, in r²SCAN+rVV10 by our DFT code.", "known_error": "It was within 1.5 GPa of VASP's in 19 films. It depends on the quench, and isn't a prediction of a deposited film's stress.", "gpa": 4.7}, "thermal_conductivity": {"method": "Calculated by the harmonic theory of Allen and Feldman, in r²SCAN+rVV10 without spin, by our plane-wave PAW DFT code. That relaxed the cell's atoms again at its volume, to 0.003 eV/Å, and found its force constants by perturbation theory, at 500 eV and the k-point (¼, ¼, ¼). They were interpolated to 4×4×4 wavevectors. The long-ranged forces of the Born charges are left out in this cell, where the filled and empty levels at that k-point, which may be a defect's, lie within 0.5 eV, and the levels there are smeared by 0.05 eV. A mode's diffusivity sums its couplings to the others by the heat flux, and we gave that sum's delta function a Gaussian's standard deviation of 2.5 meV, which is four spacings of the lower half of the modes. The modes have Bose–Einstein statistics, and the structure is frozen at every temperature. Anharmonicity, the long free paths of sound waves, any electrons' heat and a film's interfaces are left out.", "known_error": "It failed its check, and can read far too low. For 17 films of silicon nitride, silicon and carbon at room temperature, it gave a median 0.7 of the measured value, and 0.4 to 1.0 for eight in ten. It told them apart no better than one constant does. Hydrogenated silicon came out at a third of the measured value, and a bulk diamond-like carbon at under a tenth. Three carbon films read 0.8 to 1.5 at room temperature, and 0.4 to 0.9 at 100 K.", "at_300_k_w_per_m_k": 0.873, "along_x_y_and_z_at_300_k_w_per_m_k": [1.13, 0.587, 0.907], "by_temperature_w_per_m_k": {"100 K": 0.338, "150 K": 0.512, "200 K": 0.656, "250 K": 0.774, "300 K": 0.873, "400 K": 1.02, "500 K": 1.13, "600 K": 1.2}}, "notes_on_the_results": {"remarks": ["The cells together hold free molecules, which a real film might lose: 1 C4H8."]}, "run_times": ["r²SCAN+rVV10 relaxation, perturbation theory and Allen–Feldman sums in our DFT code (150 atoms): 749 s on 16 vCPUs (AMD EPYC)."]}